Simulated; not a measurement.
{"formula": "SrTiOsO6", "space_group": "C2", "property": "magnetic ground state among collinear orders", "method": {"name": "r²SCAN", "program": "dft", "known_error": "On insulators without a U in our tests, it told rightly whether a magnet has a net moment or is an antiferromagnet in 124 of 135, missed measured ordered moments by 0.4 μB on average, and gave an order to 9 of 22 that really have none. Its competing phases and elements may have used any of our builds. Put on one zero, their energies agreed within 0.13 meV per atom in nine of ten, but about one magnetic run in fifty ended in another state."}, "notes": ["The moments are spins alone, and a site's is that within a sphere whose radius is about 0.4 of its atom's shortest bond. That holds only a third to three quarters of a 4d or 5d ion's spin.", "A label such as O5 counts that element's sites, in the structure's order.", "The values with spin–orbit coupling rest on a further run, with no atom moved and the spins started along c. All the others leave it out.", "The magnetic orders were compared without spin–orbit coupling, which is strong on Os, and can change which is lowest."], "caution": "Some of these results are doubtful; see the notes after them.", "structure": {"cell": {"a": 11.847, "b": 8.96, "c": 5.173, "beta": 115.54}, "sites": [["Sr", "2a", 0, 0, 0], ["Sr", "2b", 0, 0.487, 0.5], ["Ti", "4c", 0.2307, 0.8296, 0.7147], ["Os", "4c", 0.2488, 0.1627, 0.764], ["O", "4c", 0.1443, 0.9991, 0.5217], ["O", "4c", 0.1473, 0.6796, 0.4552], ["O", "4c", 0.1489, 0.8114, 0.9619], ["O", "4c", 0.1498, 0.1898, 0.9522], ["O", "4c", 0.1506, 0.5044, 0.042], ["O", "4c", 0.1552, 0.3029, 0.4683]], "relaxed_in": "r²SCAN", "starting_structure": "a calculated one, made by putting other elements into a structure from the Materials Project or the Crystallography Open Database and relaxing it with the learned potential PET-OMat"}, "values": {"magnetic_order": "antiferromagnetic", "kind_of_order_is_decided_in_this_method": true, "net_moment_μB_per_formula_unit": 0.0, "site_moments_μB": {"Os": [0.8, -0.8], "O5": [0.06, -0.06], "O1": [0.08, -0.08], "O2": [0.05, -0.05], "O4": [0.06, -0.06], "O3": [0.1, -0.1], "O6": [0.09, -0.09]}, "with_spin_orbit": {"sizes_of_spin_moments_μB": {"Os": 0.77}}, "without_it_on_the_same_k_points": {"sizes_of_spin_moments_μB": {"Os": 0.8}}, "list_of_orders_from_another_structure_or_filling": [{"order": "parallel spins", "energy_meV_per_magnetic_atom": 0}, {"order": "spins opposed in none of the Os–Os pairs at 5.17 Å and all at 5.34 Å", "energy_meV_per_magnetic_atom": 5.5}, {"order": "spins opposed in 1/3 of the Os–Os pairs at 5.17 Å and none at 5.34 Å", "energy_meV_per_magnetic_atom": 21}, {"order": "an order that has the ground state's share of opposed spins among its nearest pairs (spins opposed in 2/3 of the Os–Os pairs at 5.17 Å and all at 5.34 Å)", "energy_meV_per_magnetic_atom": 29}]}, "ground_state": {"method": "r²SCAN", "program": "dft", "energy_above_hull_meV_per_atom": 24}, "notes_on_the_results": {"notes": ["By their coarse meshes of k-points, the list's energies can be several meV off.", "The runs in the list of orders may have had another structure, spin state or filling of the orbitals than the ground state, so their energies needn't measure the coupling of its spins.", "The crystal's relaxation began in space group P312 with 9 atoms in the primitive cell, and didn't keep that symmetry.", "Spins are opposed in all of the Os–Os pairs at 5.10 Å and in none at 5.17 Å. The spins form alternating (110) layers, 3.5 Å apart.", "This is the lowest state found from 15 collinear starts and from another calculation's result. The list's distances and energies, per Os, are from rougher runs with fewer k-points, on the structure to which parallel spins first relaxed. With the two compared states relaxed and with the full k-points, this state lies 3.2 meV per Os below parallel spins. The two may differ in their structure, moments or orbitals as well as their order, so that needn't be a coupling of the spins, and the lead may be smaller. The list leaves out further states.", "Parallel spins end 139 meV per Os lower from a later start than from an earlier one, which may come from another structure, other moments or another filling of the orbitals.", "Without a U, the gap in r²SCAN of a compound with moments on an open d shell can be several times too narrow.", "The search for the ground state also went on from the structure and moments of another calculation of this crystal, which had ended lower than its usual starts, and whose times aren't counted here."]}}